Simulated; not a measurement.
{"fragment": "HCHO", "formula": "CH2O", "covered_by": "cymene*, 1 in the cell, or 0.6 a nm²", "abbreviations": {"cymene": "p-cymene, C10H14"}, "face": "Ru(0001)", "about": "Part of a network of reactions for the thermal atomic layer deposition of Ru on itself. The slab was cut from the crystal at rev-vdW-DF2's lattice (a = 2.711, c = 4.276 Å), and is 6.4 Å thick, with its lowest 50% of atoms held. In rev-vdW-DF2's tests of this slab with Cl, CO and an adatom, a finer k-mesh than the energies' moved an energy of adsorption by up to 0.01 eV (0.5%), a wider cell (where the site was the same) by 0.01 eV (0.6%), and more held layers by 0.07 eV (3.3%), where the percentages are of those energies' mean size.", "method": "Plane-wave PAW DFT in our DFT code. rev-vdW-DF2 made the structures and vibrations, from starts that learned potentials proposed, and r²SCAN+rVV10, optB88-vdW and RPBE are single points on those structures. optB88-vdW is close kin to rev-vdW-DF2, so their agreement shows little. RPBE has no dispersion, so it binds large fragments too weakly, to the slab and to each other. A star marks what is adsorbed. Energies are electronic, with no zero-point energy unless they say so. PET-MAD ran with D3 dispersion. The slab is Ru100, with its lowest 50 atoms held, in a cell of 1.59 nm² by 25 Å, with a dipole correction. Its k-mesh is 2×2 shifted for structures and 3×3 shifted for energies, which are extrapolated from a Gaussian smearing of 0.2 eV. Each energy had a search for lower electronic states. rev-vdW-DF2's also tested for a magnet, and the other methods have spin only where it found one. In a bond or a structure the slab's atoms are marked (s) and the layer's (l), and z is from the slab's highest atom under the layer alone. Atoms count as bonded within 1.22 times the sum of their covalent radii plus 0.1 Å, and hollows of different stacking aren't told apart. Wavenumbers are with the slab held still, so by the reduced mass the stretch of a bond to one of its atoms is too low, by up to about half where that atom is much the lighter. The layer is held still too, so the stretch of a heavy atom's bond to one of its light atoms can be several times too low. The layer's copies are spectators, and whatever the equation names is added to them. Every structure has that same count, which stay whole on the slab but are arranged anew, and its energy is taken against the layer alone, as its own search arranged it, which needn't be the lowest way. What is added can squeeze the spectators into the rest of a small cell, which can cost more than on a wide face at this coverage. Only a metal atom that is added, bare or in a complex, may bond to spectators, and not if one of its ligands is their like. Any other bond to one counts as another species, and so as another step. Whether such a layer would form, or last at a process's temperature, isn't tested here.", "the_layer_alone_in_rev-vdW-DF2": {"copies_by_their_bonds": {"C to 1 Ru (×5); H to 1 Ru": 1}}, "known_errors": ["Against 9 binding energies of H, O and small molecules on Ru, Rh and Ir, derived from measurements, the mean absolute error was 0.33 eV (29% of the mean size) in rev-vdW-DF2, 0.49 (43%) in r²SCAN+rVV10, 0.33 (29%) in optB88-vdW and 0.29 (25%) in RPBE. In rev-vdW-DF2, all of them were too strong. RPBE's error is mostly that of NH₃ and two alkanes, which it binds too weakly or not at all. In rev-vdW-DF2, 7 differences between them of over 0.2 eV (0.61 on average) were 25% off, and 100% had the right sign. So rev-vdW-DF2 missed our pass mark (0.2 eV and 25%, with differences under 50% off and 85% right in sign). Trends between faces are barely tested. No measured case had a halogen, a precursor or a large ligand, or was on Mo or a compound.", "That check is of clean faces. Among spectators only two values were checked, water's binding among O on Ru and CO's barrier to burning among O on Rh (with 0.44 of a layer, against the measured 0.5), and the mean absolute error was 0.18 eV (20% of the mean size) in rev-vdW-DF2, 0.33 (37%) in r²SCAN+rVV10, 0.18 (21%) in optB88-vdW and 0.27 (30%) in RPBE. These are too few for a pass.", "A lower arrangement may exist. A fragment that is no step's reactant has seldom had such a start.", "Of 161 random states and tops on covered faces, a search twice as long from another seed found one lower by over 0.1 eV for 29 (18%), by 1.12 eV at most, and only a higher one for 25. It found one for 1 of the 2 that had none.", "In 14 random cases with no spin in the narrower cells, VASP's r²SCAN+rVV10 gave the saddles' heights over their two ends within 0.008 eV of this program's on average (1.0% of their mean size), and 0.04 eV at worst."], "search": "The learned potential PET-MAD relaxed 73 starts, and then 32 changes to the lowest. Another learned potential relaxed the lowest again. DFT relaxed 4 of the proposed structures.", "reaction": "HCHO(g) → HCHO*", "its_energy_eV": {"covered": {"rev-vdW-DF2": -1.46, "r²SCAN+rVV10": -1.67, "optB88-vdW": -1.44, "RPBE": -0.55, "range": "1.12 eV, 87% of their mean size (0.23 eV without RPBE)", "signs": "agree"}, "clean": {"rev-vdW-DF2": -1.39, "r²SCAN+rVV10": -1.61, "optB88-vdW": -1.36, "RPBE": -0.59}}, "rise_from_the_clean_face_eV": {"rev-vdW-DF2": -0.06, "r²SCAN+rVV10": -0.06, "optB88-vdW": -0.08, "RPBE": 0.04, "range": "0.12 eV, of values near zero (0.02 eV without RPBE)", "signs": "differ, but only by RPBE's"}, "in_rev-vdW-DF2": {"bonded": "C to 1 Ru; O to 2 Ru", "bonded_on_the_clean_face": "C to 1 Ru; O to 2 Ru", "bonds_to_the_slab_Å": {"C1–Ru(s)": [2.12], "O4–Ru(s)": [2.17, 2.17]}, "own_bonds_Å": {"C1–H2": 1.1, "C1–H3": 1.1, "C1–O4": 1.41}, "bader_charge_e": -0.65, "bader_charges_e": {"C1": 0.3, "H2": 0.02, "H3": 0.01, "O4": -0.98}, "work_function_eV": {"the_layer_alone": 4.25, "with_it": 4.22}, "wavenumbers_cm-1": "142 231 250 385 480 607 895 1086 1134 1397 2881 2953", "to_the_nearest_spectators_Å": ["O4–H(l) 2.04"], "structure_Å": "C1 0.00 0.00 1.94; H2 0.91 0.30 2.48; H3 -0.91 0.30 2.48; O4 0.00 -1.39 1.68; Ru(s) -0.01 0.78 -0.03; Ru(s) -1.32 -1.61 -0.03; Ru(s) 1.31 -1.62 -0.03; H(l) 0.01 -3.27 2.46"}, "notes": ["Some of the clean face's values are from a cell of another width."], "run_times": ["a search for a fragment's layers with the learned potential PET-MAD (244 atoms): 3,726 s on 16 vCPUs (AMD EPYC).", "anneals by molecular dynamics, and relaxations with a learned potential, and not DFT (124 atoms): 136 s on one shared H100.", "relaxations with a learned potential, and not DFT, 2 runs (124 to 128 atoms): 2 s each on one shared H100.", "rev-vdW-DF2 relaxation of a slab in our DFT code, 9 runs (124 to 128 atoms): 252 to 1,572 s each on 16 vCPUs (AMD EPYC, Intel Xeon).", "a run of our DFT code that needed more memory, 2 runs (124 to 128 atoms): 637 to 1,489 s each on 16 vCPUs (AMD EPYC, Intel Xeon).", "rev-vdW-DF2 single point on a slab in our DFT code, with a search for lower electronic states, 2 runs (124 to 128 atoms): 344 to 499 s each on 32 vCPUs (AMD EPYC, Intel Xeon).", "a search for a fragment's poses with the learned potential PET-MAD (104 atoms): 192 s on 16 vCPUs (AMD EPYC).", "a search for a fragment's poses among spectators with the learned potential PET-MAD (128 atoms): 471 s on 16 vCPUs (AMD EPYC).", "r²SCAN+rVV10 single point on a slab in our DFT code, with a search for lower electronic states, 2 runs (124 to 128 atoms): 345 to 780 s each on 16 vCPUs (AMD EPYC, Intel Xeon).", "optB88-vdW single point on a slab in our DFT code, with a search for lower electronic states, 2 runs (124 to 128 atoms): 95 to 160 s each on 16 vCPUs (AMD EPYC, Intel Xeon).", "RPBE single point on a slab in our DFT code, with a search for lower electronic states, 2 runs (124 to 128 atoms): 77 to 139 s each on 16 vCPUs (AMD EPYC).", "rev-vdW-DF2 single point on a slab in our DFT code, with a search for lower electronic states, 2 runs (124 to 128 atoms): 85 to 2,396 s each on 16 vCPUs (AMD EPYC, Intel Xeon).", "rev-vdW-DF2 force constants of an adsorbate by finite differences in our DFT code (128 atoms): 1,377 s on 16 vCPUs (Intel Xeon)."]}